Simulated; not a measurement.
{"formula": "CuAuGa2O4", "space_group": "P-6m2", "property": "point defect", "of": {"defect": "Cu vacancy"}, "method": {"name": "HSE06 supercell at one k-point, with the atoms held where r²SCAN left them after a search in PBEsol, and corrected for its size", "program": "VASP 6.6.1, with our DFT code for the band gap and the permittivities, and pydefect 0.10.1 for the correction"}, "notes": ["Charges from +1 to −1 were calculated, in a supercell of 96 atoms whose images lie 10.3 Å apart. There, at one mean-value k-point, away from Γ, VASP relaxed ten defect structures with PBEsol, and then, with r²SCAN, the best at each charge that the defect held. A relaxation stops, often at its first step in the second functional, once it is predicted to gain under 4 meV more in the first or 8 meV in the second, and that gain is counted. One that runs out of steps may have up to 50 meV left. The size correction (after Kumagai and Oba) uses a static permittivity of 8.1 to 12.3 by axis.", "A shallow level's depth isn't the hybrid's own, since the model takes its mass and permittivity from the study in r²SCAN.", "The remaining notes are on the crystal's structure and ground state.", "r²SCAN binds monovalent Cu in oxides too weakly against divalent Cu and the metal, by about 0.1 eV for each Cu atom in our test against measurement. So it makes Cu₂O unstable against CuO and Cu, though the real one is stable.", "r²SCAN puts Cu's and Ag's filled d levels too high, so such a compound's gap is typically 0.8 to 1.5 eV too narrow, and can close."], "caution": "Some of these results are doubtful; see the notes after them.", "values": {"host_band_gap_eV": 1.49, "stable_charges": [0, -1], "transition_levels": [{"charges": "0/-1", "above_valence_band_eV": 0.06, "below_conduction_band_eV": 1.43, "kind": "shallow acceptor"}]}, "structure": {"cell": {"a": 2.986, "c": 11.879}, "sites": [["Cu", "1a", 0, 0, 0], ["Au", "1d", "1/3", "2/3", 0.5], ["Ga", "2i", "2/3", "1/3", 0.2402], ["O", "2g", 0, 0, 0.1556], ["O", "2h", "1/3", "2/3", 0.3236]], "relaxed_in": "r²SCAN", "starting_structure": "a calculated one from the Open Quantum Materials Database"}, "ground_state": {"method": "r²SCAN", "program": "our DFT code", "energy_above_hull_meV_per_atom": 77, "magnetic_order": "none"}, "notes_on_the_results": {"notes": ["VASP then ran HSE06 on two of the defect's structures and on the perfect cell, with the atoms held. Those are the states that were stable in r²SCAN or might become so, and the hybrid hasn't tested any other charge. The valence-band top is the perfect cell's highest level, moved by r²SCAN's step from its k-point to the true top, and the gap of 1.5 eV is HSE06's by our DFT code. These values leave out spin–orbit coupling, which narrows the ground state's gap by 0.09 eV.", "As the Fermi level rises through the gap, the defect's charge goes from 0 to −1. (0/−1) is shallow: no deeper state of its hole was found, and a hydrogen-like model with a calculated band mass of 0.49 free-electron masses binds it by roughly 0.058 eV. No positive state was found to be stable in the gap.", "Counting from the valence-band top, the study from r²SCAN's energies, in the same gap, has (0/−1) shallow, about 0.058 eV from the valence-band top by a hydrogen-like model.", "At a charge of −1, its 2 nearest O (at first 1.85 Å away) move about 0.05 Å outwards.", "In HSE06 some of the charge is in a band at a charge of 0, so that state is left out.", "These further numbers aren't settled. A state at a charge of 0 isn't counted, since some of the charge is in a band. If it is counted, then by HSE06's own states, at 0 and −1, (0/−1) lies 0.23 eV above the valence-band top. The energy of so spread a hole depends on the cell. At its one k-point, the perfect crystal's highest filled level lies 0.10 eV below the valence-band top, and the hole gains up to 0.12 eV by exchange with itself."], "on_the_method": {"known_error": "This sort of defect wasn't checked systematically, but donors' levels deeper than 0.1 eV were 0.3 eV from measured ones on average, and anion vacancies' 0.5 eV."}}, "run_times": {"this_property": ["Our DFT code, r²SCAN single point (8 atoms, 128 k-points): 10 s on 4 vCPUs (Intel Xeon).", "Our DFT code, HSE06 single point with band energies (8 atoms, 243 k-points, bands at 2 k-points): 48 s on 16 vCPUs (Intel Xeon).", "Our DFT code, r²SCAN single point with band energies (8 atoms, 300 k-points, bands at 4 k-points): 9 s on 4 vCPUs (Intel Xeon).", "Our DFT code, r²SCAN DFPT Γ-point phonons, permittivity and Born charges with their ground state (8 atoms, 243 k-points, further k-points of its own for the field's response): 52 s on 16 vCPUs (Intel Xeon).", "pydefect, finite-size charge corrections, 10 runs: 2 to 3 s each on 4 vCPUs (Intel Xeon), summing to 24 s.", "Its runs, timed or not, include those on the perfect crystal, and the semilocal search for the defect's structures."]}}